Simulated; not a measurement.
{"formula": "V6MnAl", "space_group": "Amm2", "property": "magnetic ordering temperature, exchange couplings and magnons", "method": {"name": "r²SCAN linear response, with a classical Monte Carlo", "program": "The DFT code and UppASD 6.0.2"}, "notes": ["The spins are turned slightly, with all the electrons free to relax, and the energy is mapped on E = −Σ J e·e over pairs of unit vectors, so a positive J favours parallel spins.", "The model leaves out anisotropy, which can hold a collinear order against a small gain.", "The Curie–Weiss temperature is much rougher than an ordering temperature, and can have the wrong sign where couplings compete.", "A coupling's neighbours are the number of such pairs that an atom of its first site has, on average.", "An element's sites are numbered as they come in the structure.", "The remaining notes are on the crystal's structure and ground state.", "r²SCAN can give a metal moments that are too large, or that the real one lacks, and can choose the wrong order."], "structure": {"cell": {"a": 4.155, "b": 5.974, "c": 8.516}, "sites": [["V", "2a", 0, 0, 0], ["V", "2b", 0.5, 0, 0.259], ["V", "4d", 0, 0.2322, 0.2576], ["V", "4e", 0.5, 0.247, 0.5084], ["Mn", "2a", 0, 0, 0.5172], ["Al", "2b", 0.5, 0, 0.7609]], "relaxed_in": "r²SCAN", "starting_structure": "a calculated one from the Alexandria database"}, "values": {"curie_temperature_K": null, "mean_field_temperature_K": null, "curie_weiss_temperature_K": -1010, "model_keeps_the_order": false, "magnon_bandwidth_meV": null, "mean_spins_with_what_they_induce_μB": {"V1": 0.91, "V2": 0.48, "V3": 0.52, "V4": 0.98, "Mn": 1.8}, "chief_couplings": [{"pair": "V2–V3", "distance_Å": 2.5, "neighbours": 4, "spins": "opposed", "J_meV": -7.5}, {"pair": "V4–Mn", "distance_Å": 2.55, "neighbours": 2, "spins": "opposed", "J_meV": -62.9}, {"pair": "V1–V4", "distance_Å": 2.57, "neighbours": 4, "spins": "opposed", "J_meV": -20.1}, {"pair": "V2–V4", "distance_Å": 2.59, "neighbours": 2, "spins": "opposed", "J_meV": -9.8}, {"pair": "V2–V4", "distance_Å": 2.62, "neighbours": 2, "spins": "opposed", "J_meV": -14.8}, {"pair": "V1–V3", "distance_Å": 2.6, "neighbours": 2, "spins": "opposed", "J_meV": -10.1}, {"pair": "V3–Mn", "distance_Å": 2.6, "neighbours": 2, "spins": "opposed", "J_meV": -29.6}, {"pair": "V3–V4", "distance_Å": 2.98, "neighbours": 4, "spins": "parallel", "J_meV": -7.3}, {"pair": "V4–V4", "distance_Å": 3.02, "neighbours": 1, "spins": "parallel", "J_meV": -19.3}]}, "ground_state": {"method": "r²SCAN", "program": "dft", "energy_above_hull_meV_per_atom": 95, "magnetic_order": "ferrimagnetic"}, "notes_on_the_results": {"notes": ["In this calculation it is a metal.", "All of one atom's couplings add up to: V1 +98.6, V2 +48.2, V3 +26.2, V4 +109, Mn +327 meV. In such a sum each counts as positive where it favours this order. The model fades them out between 12 and 24 Å, and each sum is of the faded ones, though the chief couplings are given whole. In the model, parallel spins lie 158 meV per spin above this order, with the structure held.", "Cooled in UppASD, the model ends in a spiral or canted state, 3.8 meV per spin below this order. That gain is 6.7% of the cooled state's energy. In that state the V3–Mn pairs at 2.60 Å that are opposed in this order have a mean cosine of −0.61, and the Mn–Mn pairs at 5.20 Å that are parallel in this order have a mean cosine of −0.10.", "In a classical Monte Carlo (UppASD) the cooled state orders at 261 K, against 677 K in mean field. Since that state isn't the collinear order that was calculated, neither of its temperatures is given as a value. Couplings from small turns may not hold so far from the calculated order, so they suggest only that turning some spins would lower it. Pairs with the small moments of V1, V2, V3 and V4 carry 95% of the couplings. Such moments change their size as they turn, which the model leaves out, so the temperatures are rough. In a ferrimagnet the Curie–Weiss temperature describes only the susceptibility far above the transition, and says little about the transition itself.", "The response is on a k-mesh of 1,000 points, with a smearing of 0.1 eV.", "A metal's distant couplings converge slowly. In our test on 142 metals of up to 16 atoms, by the force theorem, a k-mesh 1.5 times as fine, with the couplings faded out by 36 Å, changed the mean-field temperature by a median 1%. It changed those stiffnesses and magnon speeds that we would give as values by a median 3%, and one in ten by over 14%, and it reversed the order's stability against small turns in 9 of the metals."]}, "run_times": {"this_property": ["r²SCAN single point (8 atoms, 175 k-points, spin-polarised, light settings): 14 s on 4 vCPUs (Intel Xeon).", "r²SCAN single point with exchange couplings (8 atoms, 1,000 k-points, spin-polarised): 36 min on 8 vCPUs (Intel Xeon).", "UppASD, classical Heisenberg Monte Carlo temperature scan with the model's ground state (7 spins and 13,431 couplings per cell, supercells of some thousands of spins): 20 min on 4 vCPUs (AMD EPYC).", "Together these used 6.1 vCPU-hours."]}}